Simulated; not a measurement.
{"formula": "La2Fe2O3S2", "space_group": "I4/mmm", "property": "quasiparticle band gap", "method": {"name": "G₀W₀ from r²SCAN, without phonons or spin–orbit coupling, but for the values that name the coupling", "program": "VASP 6.6.1", "known_error": "In our tests on 16 magnetic insulators of 3d metals, G₀W₀ from r²SCAN missed the measured gap, mostly an optical one, by 0.35 eV on average and by 1.1 at worst, and was usually too narrow."}, "notes": ["Whether the gap is direct is judged in the zone of the magnetic cell, which is 4 times as large as the crystal's primitive cell and folds its bands.", "VASP gives the quasiparticle levels, in the ground state's magnetic order, and our own scripts extrapolate them in k-points and basis and interpolate them between k-points.", "The remaining notes are on the crystal's structure and ground state.", "r²SCAN can choose the wrong magnetic order, or give one to a crystal that really has none.", "r²SCAN puts the magnetic metals Cr, Fe and Co too low in energy beside many of their compounds, so this crystal's energy above the hull may be too high."], "caution": "Some of these results are doubtful; see the notes after them.", "structure": {"cell": {"a": 4.027, "c": 18.016}, "sites": [["La", "4e", 0, 0, 0.1809], ["Fe", "4c", 0, 0.5, 0], ["O", "2a", 0, 0, 0], ["O", "4d", 0, 0.5, 0.25], ["S", "4e", 0, 0, 0.408]], "relaxed_in": "r²SCAN", "starting_structure": "a calculated one from the Open Quantum Materials Database"}, "values": {"band_gap_eV": 1.32, "gap_type": "direct, or nearly so", "least_direct_gap_eV": 1.32, "numerical_error_eV": 0.18, "band_gap_with_spin_orbit_eV": 1.31, "band_gap_in_r²SCAN_eV": 0.68, "quasiparticle_weight_at_valence_top": 0.62, "quasiparticle_weight_at_conduction_bottom": 0.66}, "ground_state": {"method": "r²SCAN", "program": "our DFT code", "energy_above_hull_meV_per_atom": 30, "band_gap_eV": 0.64, "magnetic_order": "antiferromagnetic"}, "notes_on_the_results": {"notes": ["Other k-points, in another valley or along a flat band, lie so near an edge in energy that whether the gap is direct is too close to tell.", "By their charge within the atoms' spheres, the states at the top are 85% Fe d, and those at the bottom 72% Fe d. In these runs r²SCAN's own gap is 0.68 eV. The electrons' permittivity ε∞, in the RPA on r²SCAN's orbitals, is 6.4 on the finest mesh. The quasiparticles' weights Z are 0.62 at the top and 0.66 at the bottom.", "Convergence: meshes of 1 and 8 k-points, with the screening and the empty bands cut off at 100 eV, put the two edge states 1.60 eV apart. Extrapolating the mesh changes that by −0.01 eV, and extrapolating the basis by −0.26 eV. These steps are numerical, and only their sum is G₀W₀'s gap. The basis's effect was found by G₀W₀ from r²SCAN+U on a coarse mesh, in the chemical cell with parallel spins, with cutoffs of up to 370 eV, and carried to these states by a fit on their orbitals. The gap's numerical error is about ±0.18 eV, mostly from the basis.", "With spin–orbit coupling and the spins along c, the gap is 1.31 eV. The shifts are those of like states in self-consistent r²SCAN+U, at the edges' k-points and others near them in energy. That run has a U of 4 eV, starts from the collinear filling of the d orbitals, and tries no other.", "The basis's effect was found from orbitals whose gap on the coarse mesh is 2.0 eV, far from r²SCAN's. In our tests on three fluorides of Cu and Cr with such a difference, that effect was wrong by up to 0.6 eV, in either direction. The numerical error allows only 0.15 eV for this."]}, "run_times": {"this_property": ["VASP, G₀W₀@r²SCAN quasiparticle energies with their ground state (36 atoms, 1 k-point, 1,488 bands, 100 eV screening cutoff, spin-polarised): 22 min on 16 vCPUs (Intel Xeon).", "VASP, G₀W₀@r²SCAN quasiparticle energies with their ground state (36 atoms, 2×2×2 k-mesh, 1,504 bands, 100 eV screening cutoff, spin-polarised): 2.8 h on 32 vCPUs (AMD EPYC).", "VASP, ground state for G₀W₀, unfinished (9 atoms, 9 k-points): 4.0 min on 16 vCPUs (AMD EPYC).", "VASP, G₀W₀@r²SCAN+U quasiparticle energies with ground states in r²SCAN and r²SCAN+U (9 atoms, 9 k-points, 368 bands, 100 eV screening cutoff, spin-polarised): 6.3 min on 16 vCPUs (AMD EPYC).", "VASP, G₀W₀@r²SCAN+U quasiparticle energies with ground states in r²SCAN and r²SCAN+U, 2 runs (9 atoms, 9 k-points, spin-polarised): 26 min (1,440 bands, 260 eV screening cutoff) and 78 min (2,400 bands, 370 eV screening cutoff) on 32 vCPUs (AMD EPYC).", "VASP, r²SCAN+U band energies with and without spin–orbit coupling, including ground states in r²SCAN and r²SCAN+U (36 atoms, 1 k-point, spin-polarised): 2.3 h on 16 vCPUs (AMD EPYC).", "Together these used 190 vCPU-hours."]}}